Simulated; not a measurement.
{"formula": "SrSiN2", "space_group": "I-42d", "property": "elastic stiffness", "method": {"name": "r²SCAN, from the stresses under strains of about 1% with the atoms relaxed, at 0 K", "program": "dft", "known_error": "In our tests of r²SCAN on semiconductors and insulators without moments, the bulk modulus was typically 6% from the measured one (167 crystals), and the shear modulus 4%, mostly too high (57)."}, "notes": ["The constants are the independent ones, in Voigt's notation, with x along a and y in the plane of a and b.", "The first three moduli are a polycrystal's, as Hill's means of Reuss's and Voigt's bounds, and they give the sound speeds and the Debye temperature. The hydrostatic bulk modulus is a single crystal's, in the limit of zero pressure. The minimum conductivity is Cahill's estimate of what vibrations alone would carry in the same solid fully disordered, at high temperature, and isn't the crystal's.", "An elastically stable crystal can still have unstable vibrations.", "The remaining notes are on the crystal's structure and ground state.", "The gap in r²SCAN is typically 20 to 30% too narrow, by our tests."], "structure": {"cell": {"a": 5.415, "c": 7.164}, "sites": [["Sr", "4a", 0, 0, 0], ["Si", "4b", 0, 0, 0.5], ["N", "8d", 0.3774, 0.25, 0.125]], "relaxed_in": "r²SCAN", "starting_structure": "a calculated one from the Alexandria database"}, "values": {"bulk_modulus_GPa": 145, "shear_modulus_GPa": 76.5, "young_modulus_GPa": 195, "poisson_ratio": 0.28, "elastically_stable": true, "elastic_constants_GPa": {"C11": 316, "C12": 71.3, "C13": 111, "C33": 152, "C44": 98.1, "C66": 59.1}, "density_g_per_cm3": 4.54, "hydrostatic_bulk_modulus_GPa": 139, "bulk_modulus_bounds_GPa": [139, 152], "shear_modulus_bounds_GPa": [69.3, 83.8], "universal_anisotropy_index": 1.1, "bulk_over_shear_modulus": 1.9, "young_moduli_along_x_y_z_GPa": [234, 234, 88.3], "linear_compressibilities_along_x_y_z_per_TPa": [1.2, 1.2, 4.83], "longitudinal_sound_speed_km_per_s": 7.38, "transverse_sound_speed_km_per_s": 4.1, "mean_sound_speed_km_per_s": 4.57, "debye_temperature_K": 577, "minimum_lattice_thermal_conductivity_W_per_m_K": 1.6}, "ground_state": {"method": "r²SCAN", "program": "dft", "energy_above_hull_meV_per_atom": 58, "magnetic_order": "none"}, "notes_on_the_results": {"notes": ["The remaining notes are on the crystal's structure and ground state.", "The crystal lies 58 meV per atom above another structure of this formula, a measured one (COD 4343851) in space group P2_1/c."]}, "run_times": {"this_property": ["r²SCAN relaxation in a fixed cell for the elastic constants, 2 runs (8 atoms, 192 k-points, 5 steps): 6 to 8 s each on 16 vCPUs (AMD EPYC).", "r²SCAN relaxation in a fixed cell for the elastic constants, 3 runs (8 atoms, 192 k-points): from 6 s (2 steps) to 13 s (4 steps) on 4 vCPUs (AMD EPYC), summing to 29 s.", "Together these used 5.7 vCPU-minutes."]}}